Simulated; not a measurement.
{"formula": "C28H24N8O10Zn", "space_group": "P-1", "property": "refractive index and optical absorption", "method": {"name": "r²SCAN+rVV10 by independent particles, moved to HSE06's gap, without excitons, local fields, phonons or spin–orbit coupling", "program": "dft", "known_error": "In our tests on three crystals of molecules or rare-gas atoms the refractive index was 6 to 9% too high, partly because their relaxed cells are denser than the measured ones."}, "notes": ["Local fields, which are strong in a molecule or a molecular ion, would lower the index most along its bonds, and can halve the birefringence, though they hardly changed a carbonate's.", "The onsets rest on HSE06's gap, which is too narrow in such crystals, and leave out excitons, which lower a real edge and so take back much of that error, or reverse it. In our two tests, that gap lay 0.3 and 0.4 eV above the measured edge of absorption.", "Coordinates of k are in the reciprocal axes of the conventional cell.", "The remaining notes are on the crystal's structure and ground state.", "In a crystal of molecules, the gap in r²SCAN+rVV10 was typically 35 to 45% narrower than by G₀W₀ in our tests."], "caution": "Some of these results are doubtful; see the notes after them.", "values": {"refractive_index_at_long_wavelengths": 1.86, "electronic_permittivity": 3.45, "refractive_index_at_589_nm": 1.94, "refractive_index_at_589_nm_by_polarisation": {"at 52° from c": 1.54, "at 38° from a": 1.96, "at 27° from b": 2.26}, "birefringence_at_long_wavelengths": 0.59, "birefringence_at_589_nm": 0.724, "abbe_number": 11, "onset_of_direct_absorption_at_1_per_μm_eV": 2.97, "onset_above_band_gap_eV": 0.03, "onset_of_direct_absorption_at_10_per_μm_eV": 3.76, "direct_absorption_at_589_nm_per_μm": 0, "efficiency_of_an_ideal_solar_cell_0.5_μm_thick_by_direct_absorption_percent": 3.0}, "structure": {"cell": {"a": 8.053, "b": 9.716, "c": 10.215, "alpha": 63.43, "beta": 65.44, "gamma": 83.8}, "sites": [["Zn", "1a", 0, 0, 0], ["C", "2i", 0.0244, 0.3099, 0.4852], ["C", "2i", 0.0381, 0.5476, 0.5225], ["C", "2i", 0.056, 0.7771, 0.5528], ["C", "2i", 0.1004, 0.6468, 0.0173], ["C", "2i", 0.1755, 0.4972, 0.5777], ["C", "2i", 0.1999, 0.7296, 0.6015], ["C", "2i", 0.222, 0.5501, 0.0663], ["C", "2i", 0.2245, 0.7557, 0.102], ["C", "2i", 0.2319, 0.0855, 0.1595], ["C", "2i", 0.2568, 0.5813, 0.6198], ["C", "2i", 0.2601, 0.8728, 0.1386], ["C", "2i", 0.2749, 0.8497, 0.6236], ["C", "2i", 0.3677, 0.0153, 0.2074], ["C", "2i", 0.3927, 0.4953, 0.6877], ["O", "2i", 0.1995, 0.9694, 0.6092], ["O", "2i", 0.2424, 0.0883, 0.7831], ["O", "2i", 0.3945, 0.3538, 0.7256], ["O", "2i", 0.4202, 0.8285, 0.6539], ["O", "2i", 0.4996, 0.5655, 0.7063], ["N", "2i", 0.1027, 0.7747, 0.04], ["N", "2i", 0.1659, -0.0038, 0.1165], ["N", "2i", 0.3003, 0.6211, 0.1194], ["N", "2i", 0.3839, 0.8808, 0.1924], ["H", "2i", 0.0141, 0.6327, 0.9661], ["H", "2i", 0.0081, 0.888, 0.5423], ["H", "2i", 0.1344, 0.2633, 0.5219], ["H", "2i", 0.1756, 0.1917, 0.1574], ["H", "2i", 0.2245, 0.3865, 0.5894], ["H", "2i", 0.2417, 0.0627, 0.7001], ["H", "2i", 0.2615, 0.4406, 0.0666], ["H", "2i", 0.2824, 0.1967, 0.7402], ["H", "2i", 0.384, 0.569, 0.1785], ["H", "2i", 0.4521, 0.0481, 0.2496], ["H", "2i", 0.4699, 0.7971, 0.2206], ["H", "2i", 0.461, 0.7179, 0.6732]], "relaxed_in": "r²SCAN+rVV10", "starting_structure": "a measured one from the Crystallography Open Database"}, "ground_state": {"method": "r²SCAN+rVV10", "program": "dft", "energy_above_hull_meV_per_atom": 178, "magnetic_order": "none"}, "notes_on_the_results": {"notes": ["Every transition is moved up by 0.69 eV, which makes the least direct gap 2.97 eV, as in HSE06. The band gap in HSE06 is 2.94 eV, and without phonons nothing is absorbed between the two.", "The transition across r²SCAN+rVV10's least direct gap, at a point near k = (0.3, 0.05, 0.3), is weak: its Kane energy 2|p|²/m is 0.12 eV, as a mean over polarisations. The first transition at that point whose mean Kane energy is 1 eV or more lies 0.84 eV higher.", "Some polarisation reaches 1 per μm at 2.97 eV, but from 3.22 to 3.52 eV none does, and only at 4.23 eV do they all. The first polarisation lies at 20° from b and the last at 50° from c, 68° apart. In between, the strongest absorption falls back to 0.00 per μm, at 3.35 eV.", "Up to 10 eV, the mean ε₂, smoothed by 0.1 eV, has 5 peaks, of which the lowest in energy and the most prominent are 4.4 at 3.8 eV, 6.4 at 4.3 eV, 2.0 at 6.4 eV and 1.8 at 8.4 eV.", "Sunlight (AM1.5G) offers 2.2 mA/cm² above the band gap of 2.94 eV, of which a film 500 nm thick on a mirror, with no reflection at its front, absorbs 1.2. With only the radiative loss of a perfect absorber with that gap, a film's efficiency would be 3.0%.", "A weaker band lies below the main absorption, and the onset at 1 per μm may be either's.", "The remaining notes are on the crystal's structure and ground state.", "Its volume ends 8% smaller than in the measured structure from which it began. The calculation leaves out thermal and zero-point expansion."]}, "run_times": {"this_property": ["HSE06 single point with band energies (71 atoms, 18 k-points, bands at 8 k-points): 49 s on 32 vCPUs (Intel Xeon).", "r²SCAN+rVV10 single point with independent-particle optics (71 atoms, 36 k-points, 287 bands, k·p interpolation between the k-points): 41 s on 16 vCPUs (AMD EPYC).", "r²SCAN+rVV10 single point with independent-particle optics (71 atoms, 36 k-points, 1 k-point for the optics, 90 empty bands): 37 s on 16 vCPUs (AMD EPYC).", "Together these used 47 vCPU-minutes."]}}